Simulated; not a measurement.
{"formula": "WB2", "space_group": "P6_3/mmc", "property": "the elastic constants, and the bulk, shear and Young's moduli", "method": {"name": "small strains, starting from the crystal as relaxed in rev-vdW-DF2", "program": "VASP 6.6.1", "run_in": "rev-vdW-DF2", "as_run": ["VASP strained the relaxed crystal, in rev-vdW-DF2."], "in_general": "The cell is strained slightly along each independent direction, its atoms are relaxed, and the elastic constants are read from the stresses, in the ground state's own method and magnetic order. The moduli are Hill's means for a dense polycrystal at 0 K. They say how a perfect crystal gives at first, and nothing of when it yields or breaks. Our DFT code, VASP or ABINIT gives the forces and stresses, and our own scripts fit the constants to them. Outside our DFT code they also relax the atoms, and they correct VASP's stress for its cutoff.", "caveats": ["This compound was long called W₂B₅, but is now known to be W₂B₄."]}, "notes": ["VASP strained the relaxed crystal, in rev-vdW-DF2."], "structure": {"cell": {"a": 3.01, "c": 14.046}, "sites": [["W", "4f", "1/3", "2/3", 0.6349], ["B", "2b", 0, 0, 0.25], ["B", "2c", "1/3", "2/3", 0.25], ["B", "4f", "1/3", "2/3", 0.0231]], "relaxed_in": "rev-vdW-DF2", "starting_structure": "a calculated one from the Materials Project"}, "values": {"bulk_modulus_in_GPa": 326, "shear_modulus_in_GPa": 222, "Young's_modulus_in_GPa": 543}, "notes_on_the_results": {"notes": ["Elastic constants in GPa (atoms relaxed under strains of about 2%, x along a and y in the plane of a and b): C₁₁ = 596, C₁₂ = 149, C₁₃ = 194, C₃₃ = 681, C₄₄ = 222.", "A polycrystal, by Hill's mean: bulk modulus 326 GPa, shear modulus 222 GPa, Young's modulus 543 GPa, Poisson's ratio 0.22."]}, "run_times": {"this_calculation": ["The learned potential PET-OMat, finite-difference Hessian to precondition DFT's relaxation, 4 runs (12 atoms): 9 to 11 s each on 4 vCPUs (Intel Xeon), summing to 39 s.", "VASP, rev-vdW-DF2 relaxation in a fixed cell for the elastic constants, 4 runs (12 atoms, 1,444 k-points, 3 steps): 4.1 to 14 min each on 16 vCPUs (Intel Xeon), summing to 35 min.", "Together these used 9.3 vCPU-hours."]}}